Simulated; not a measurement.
{"formula": "Nb4W3Cr", "space_group": "P4/mmm", "property": "orbital make-up of the electronic states", "method": {"name": "r²SCAN, with Löwdin's projections of the states", "program": "our DFT code", "known_error": "In our tests on 61 crystals, our DFT code and VASP agreed within 0.05 eV on a centre and 1 point on a share nine times in ten, but another choice of orbitals often changes a share by 10 to 60% of itself, and typically moves a centre by 0.1 eV, or by 0.3 for an early metal's d and 0.7 for a metal's p."}, "notes": ["Our DFT code projects the states on free atoms' orbitals, made orthogonal by Löwdin's method, and our own script averages over energy, so counts and shares are approximate.", "A shell's centre is the mean energy of the middle 80% of its filled states, over all its element's atoms, and its marks are the means around their 10% and 90% points. Its count includes its share of the bonds, so a formally empty shell has one too.", "Energies are from the Fermi level, and states are counted down to −17 eV. A shell may have gaps between its marks, so its centre is a mean and needn't be a level. Weight in a distant band can pull a mark far out, and the centre too.", "Densities of states are of both spins, and are converged to about 5%, except beside narrow peaks and in dips. Those at the Fermi level are averaged over about 0.1 eV, so beside a steep edge they take in its tail.", "The rest of the states lies in shells that aren't named, such as most elements' outer s, or in no orbital, as between the atoms. Most metals' empty p shells aren't projected on, so their neighbours' counts and shares take in part of that weight.", "These states are calculated without spin–orbit coupling, which would split W 5d.", "The remaining notes are on the crystal's structure and ground state.", "r²SCAN puts the magnetic metals Cr, Fe and Co too low in energy beside many of their compounds, so one that has been made can seem unstable, most of all where that element is among its competing phases.", "r²SCAN can give a metal moments that are too large, or that the real one lacks, and can choose the wrong order."], "caution": "The crystal's structure or ground state is in some doubt; see the notes after the results.", "values": {"filled_shells": {"Nb 4d": {"electrons_per_atom": 4.2, "centre_eV": -2.13, "lower_mark_eV": -4.1, "upper_mark_eV": -0.5}, "W 5d": {"electrons_per_atom": 4.9, "centre_eV": -2.05, "lower_mark_eV": -3.9, "upper_mark_eV": -0.5}, "Cr 3d": {"electrons_per_atom": 5.1, "centre_eV": -1.44, "lower_mark_eV": -3.1, "upper_mark_eV": -0.3}}, "states_at_the_fermi_level_per_eV_per_atom": 0.72, "mean_states_per_eV_per_atom_in_ranges_from_the_fermi_level": {"−1.5 to 0 eV": 1.31, "−0.3 to 0 eV": 0.92, "0 to 0.3 eV": 0.57, "0 to 1.5 eV": 0.51}, "shares_at_the_fermi_level_percent": {"Nb 4d": 34, "W 5d": 30, "Cr 3d": 20, "the rest": 17}, "states_at_the_fermi_level_per_eV_per_atom_of_its_element": {"Nb 4d": 0.49, "W 5d": 0.58, "Cr 3d": 1.14}}, "structure": {"cell": {"a": 3.201, "c": 12.79}, "sites": [["Nb", "2g", 0, 0, 0.1272], ["Nb", "2g", 0, 0, 0.3805], ["W", "1c", 0.5, 0.5, 0], ["W", "2h", 0.5, 0.5, 0.2539], ["Cr", "1d", 0.5, 0.5, 0.5]], "relaxed_in": "r²SCAN", "starting_structure": "a calculated one from the Alexandria database"}, "ground_state": {"method": "r²SCAN", "program": "our DFT code", "energy_above_hull_meV_per_atom": 79, "magnetic_order": "antiferromagnetic", "kind_of_order_is_decided_in_this_method": false}, "notes_on_the_results": {"notes": ["Within 1.5 eV of the Fermi level the density of states, per eV and atom and averaged over about 0.1 eV, is highest (1.72) at −0.80 eV. It stays above half of that from −2.38 to −0.08 eV, which reaches beyond those 1.5 eV. Within 1.5 eV of the Fermi level it is lowest (0.35) at +0.85 eV.", "The remaining notes are on the crystal's structure and ground state.", "The magnetic order is undecided, since the lowest states are too close to rank with confidence."]}, "run_times": {"this_property": ["Our DFT code, r²SCAN single point with density of states, 2 runs (16 atoms, 1,200-point k-mesh for the density of states, spin-polarised): 83 s (363 k-points) and 1.8 min (867 k-points) on 16 vCPUs (Intel Xeon)."]}}